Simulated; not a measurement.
{"formula": "Na2Pb3ZrTe6", "space_group": "C2/m", "property": "electric field gradients and quadrupole couplings", "method": {"name": "r²SCAN+rVV10", "program": "dft", "known_error": "In our tests on 74 crystals, 83 quadrupole couplings of various elements lay typically 10% from the measured ones, and within 25% four times in five, though small ones can be far off."}, "notes": ["The gradients are for atoms at rest. Vzz is the tensor's principal value of largest size. A coupling is the size of eQVzz/h, for the isotope's tabulated quadrupole moment Q (Stone, IAEA, INDC(NDS)-0833, 2021). A site's number counts its element's sites in the structure's order.", "Spin–orbit coupling is left out, which can move the gradients at and beside Pb and Te. In our tests it moved some heavy elements' by next to nothing, and Bi's in Bi₂Se₃ by over half.", "We haven't compared a gradient at Pb1 and Pb2 with measurement, so the known error doesn't cover it.", "The remaining notes are on the crystal's structure and ground state.", "The ground state's two gaps alone don't show whether spin–orbit coupling has inverted the bands.", "Without spin–orbit coupling, the gap in r²SCAN+rVV10 of a compound of Pb, Bi or Po can be far wider than the real one, as it is in PbTe and Bi₂Te₃.", "With spin–orbit coupling a gap in r²SCAN+rVV10 is usually too narrow, unless the bands are inverted, so it needn't be nearer the real one than the gap without."], "caution": "Some of these results are doubtful; see the notes after them.", "values": {"sites": {"Na": {"Vzz_1e21_V_per_m2": -0.116, "asymmetry": 0.3, "Vzz_axis": "towards a neighbouring Te", "isotope": "23Na", "quadrupole_coupling_size_MHz": 0.291, "highest_NQR_line_MHz": 0.147}, "Pb1": {"Vzz_1e21_V_per_m2": 25.7, "asymmetry": 0.14}, "Pb2": {"Vzz_1e21_V_per_m2": -8.31, "asymmetry": 0.35}, "Zr": {"Vzz_1e21_V_per_m2": 3.19, "asymmetry": 0.06, "isotope": "91Zr", "quadrupole_coupling_size_MHz": 13.6, "highest_NQR_line_MHz": 4.06}, "Te1": {"Vzz_1e21_V_per_m2": 5.54, "asymmetry": 0.33}, "Te2": {"Vzz_1e21_V_per_m2": -3.78, "asymmetry": 0.95}}}, "structure": {"cell": {"a": 7.799, "b": 13.429, "c": 7.739, "beta": 109.26}, "sites": [["Na", "4g", 0, 0.1674, 0], ["Pb", "2c", 0, 0, 0.5], ["Pb", "4h", 0, 0.3356, 0.5], ["Zr", "2b", 0, 0.5, 0], ["Te", "4i", 0.2679, 0, 0.2389], ["Te", "8j", 0.2323, 0.3457, 0.2292]], "relaxed_in": "r²SCAN+rVV10", "starting_structure": "a calculated one from the Alexandria database"}, "ground_state": {"method": "r²SCAN+rVV10", "program": "dft", "energy_above_hull_meV_per_atom": 25, "magnetic_order": "none"}, "notes_on_the_results": {"notes": ["Where the asymmetry is near 1, Vzz's sign and axis say little."]}, "run_times": {"this_property": ["r²SCAN+rVV10 single point with electric field gradients (12 atoms, 5×5×5 k-mesh): 13 s on 16 vCPUs (Intel Xeon)."]}}